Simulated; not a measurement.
{"formula": "PdPtGe2", "space_group": "P-3m1", "property": "plasma frequency and Fermi velocity", "method": {"name": "r²SCAN", "program": "The DFT code and BoltzTraP2 26.3.1", "known_error": "In our tests on 28 metals, its plasma frequencies missed the measured ones by 13% in the median and were mostly too high, most of all in the magnets Fe and FeSn, at 1.7 and 2.6 times the measured."}, "notes": ["BoltzTraP2 interpolated the bands from 846 irreducible k-points. The sums over the Fermi surface are at 300 K, without spin–orbit coupling. The plasma frequency is Drude's, unscreened. All electrons are taken to have one mean free path λ, which isn't calculated. Correlations that make electrons heavier are left out."], "caution": "The crystal's structure or ground state is in some doubt; see the notes after the results.", "values": {"plasma_frequency_eV": 6.97, "rms_fermi_velocity_1e5_m_per_s": 8.26, "resistivity_times_mean_free_path_1e-16_ohm_m2": 9.11, "lowest_plasma_frequency_eV": 5.53, "highest_plasma_frequency_eV": 7.59, "resistivity_times_mean_free_path_along_best_axis_1e-16_ohm_m2": 7.73, "resistivity_times_mean_free_path_along_worst_axis_1e-16_ohm_m2": 14.2}, "structure": {"cell": {"a": 3.813, "c": 5.413}, "sites": [["Pd", "1a", 0, 0, 0], ["Pt", "1b", 0, 0, 0.5], ["Ge", "2d", "1/3", "2/3", 0.2565]], "relaxed_in": "r²SCAN", "starting_structure": "a calculated one from the Alexandria database"}, "ground_state": {"method": "r²SCAN", "program": "dft", "energy_above_hull_meV_per_atom": 69, "magnetic_order": "none"}, "notes_on_the_results": {"notes": ["The plasma frequency is 7.59 eV in the ab plane and 5.53 along c, with a root mean square of 6.97. On their own k-mesh, these sums have 0.46 states per eV and atom at the Fermi level.", "The resistivity times λ is 7.73 × 10⁻¹⁶ Ω m² in the ab plane and 14.2 along c, with a harmonic mean of 9.11.", "The remaining notes are on the crystal's structure and ground state.", "The crystal's relaxation began in space group P-1 with 4 atoms in the primitive cell, and ended within 0.03 Å of the higher symmetry of space group P-3m1.", "The crystal lies 69 meV per atom above another structure of this formula, one from OQMD in space group P2_1/m."]}, "run_times": {"this_property": ["r²SCAN single point with band energies, 2 runs (4 atoms, 600 k-points, bands at 320 k-points): 19 s to 1.7 min each on 4 vCPUs (Intel Xeon).", "r²SCAN single point with band energies (4 atoms, 600 k-points, bands at 846 k-points): 7 s on 16 vCPUs (Intel Xeon).", "BoltzTraP2, band interpolation and Boltzmann transport, 2 runs (4 atoms, 4 bands): 12 s (320 irreducible k-points) and 12 s (846 irreducible k-points) on 4 vCPUs (AMD EPYC).", "Together these used 11 vCPU-minutes."]}}